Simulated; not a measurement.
{"formula": "Ba3SrSb2O9", "space_group": "P-1", "property": "electronic permittivity and Born charges", "method": {"name": "HSE06 perturbation theory, with the ions held, on the structure from r²SCAN", "program": "dft", "known_error": "In our tests of HSE06 on 19 crystals without moments, the electronic permittivity was typically 2% from the measured one, and at worst 35% too low."}, "notes": ["Those differ slightly, which adds to the error of any difference between the runs, and can by itself fail a check.", "The indices and the reflectance, at normal incidence, hold well below the gap and above the vibrations, and the polarisability is by Clausius and Mossotti's relation. A single permittivity is a mean over directions, and the single index and the reflectance follow from the mean electronic permittivity. The principal indices are listed lowest first, and the birefringence is their spread.", "Tensors have x along a and y in the plane of a and b, and a Born tensor is that of the atom at its site's listed position, with a row for each direction of the field. An element's sites are numbered in the structure's order.", "The structure's stability wasn't tested in HSE06.", "The values leave out spin–orbit coupling.", "The remaining notes are on the crystal's structure and ground state.", "The gap in r²SCAN is typically 20 to 30% too narrow, by our tests."], "caution": "Some of these results are doubtful; see the notes after them.", "structure": {"cell": {"a": 6.114, "b": 6.118, "c": 15.173, "alpha": 90.17, "beta": 91.99, "gamma": 119.79}, "sites": [["Ba", "2i", 0.0115, 1.005, 0.2498], ["Ba", "2i", 0.3087, 0.6465, 0.9067], ["Ba", "2i", 0.3567, 0.6781, 0.5976], ["Sr", "1a", 0, 0, 0], ["Sr", "1b", 0, 0, 0.5], ["Sb", "2i", 0.3087, 0.6493, 0.344], ["Sb", "2i", 0.3591, 0.6874, 0.1562], ["O", "2i", 0.0542, 0.5641, 0.2346], ["O", "2i", 0.0815, 0.327, 0.3939], ["O", "2i", 0.1761, 0.8421, 0.3981], ["O", "2i", 0.1774, 0.3999, 0.0767], ["O", "2i", 0.2756, 0.908, 0.0906], ["O", "2i", 0.3131, 0.1996, 0.891], ["O", "2i", 0.4151, 0.2602, 0.5713], ["O", "2i", 0.4378, 0.486, 0.2544], ["O", "2i", 0.5151, 0.9468, 0.2612]], "relaxed_in": "r²SCAN", "starting_structure": "a measured one from the Crystallography Open Database"}, "values": {"electronic_permittivity": 3.42, "refractive_index": 1.85, "principal_refractive_indices": [1.84, 1.845, 1.862], "birefringence": 0.022, "reflectance_below_the_gap": 0.089, "electronic_polarisability_Å3_per_formula_unit": 26.2, "electronic_permittivity_tensor": [[3.4, -0.01, 0], [-0.01, 3.4, 0.03], [0, 0.03, 3.46]], "born_charges_e": [{"site": "Ba1", "mean": 2.64, "tensor": [[2.76, -0.07, 0.17], [0, 2.8, 0.24], [0.1, 0.18, 2.36]]}, {"site": "Ba2", "mean": 2.74, "tensor": [[2.74, 0.07, 0.01], [0.14, 2.9, 0.07], [-0.01, 0.03, 2.59]]}, {"site": "Ba3", "mean": 2.75, "tensor": [[2.93, -0.11, -0.07], [-0.06, 2.72, 0.09], [-0.13, 0.07, 2.6]]}, {"site": "Sr1", "mean": 2.74, "tensor": [[2.64, 0.13, -0.03], [-0.09, 2.75, -0.07], [0.08, 0.09, 2.83]]}, {"site": "Sr2", "mean": 2.74, "tensor": [[2.71, 0.12, -0.16], [-0.08, 2.63, -0.04], [0.03, 0.1, 2.9]]}, {"site": "Sb1", "mean": 4.14, "tensor": [[3.85, 0.01, -0.03], [-0.09, 3.93, -0.08], [0.02, -0.07, 4.64]]}, {"site": "Sb2", "mean": 4.16, "tensor": [[3.93, 0.04, -0.09], [-0.07, 3.85, -0.11], [0.04, -0.05, 4.7]]}, {"site": "O1", "mean": -2.07, "tensor": [[-2.15, -0.12, -0.11], [-0.09, -1.7, -0.06], [-0.15, -0.08, -2.36]]}, {"site": "O2", "mean": -2.17, "tensor": [[-2.03, -0.14, 0.15], [-0.12, -2.49, 0.34], [0.15, 0.37, -1.99]]}, {"site": "O3", "mean": -2.16, "tensor": [[-2.31, 0.36, 0.31], [0.38, -2.07, -0.21], [0.36, -0.22, -2.09]]}, {"site": "O4", "mean": -2.15, "tensor": [[-1.84, -0.09, -0.02], [-0.08, -2.36, -0.46], [-0.03, -0.52, -2.27]]}, {"site": "O5", "mean": -2.16, "tensor": [[-2.13, 0.2, -0.33], [0.24, -2.3, 0.31], [-0.38, 0.32, -2.04]]}, {"site": "O6", "mean": -2.18, "tensor": [[-2.52, -0.27, 0.31], [-0.24, -1.97, 0.05], [0.32, 0.07, -2.05]]}, {"site": "O7", "mean": -2.13, "tensor": [[-2.27, -0.11, -0.42], [-0.08, -1.85, -0.22], [-0.45, -0.25, -2.28]]}, {"site": "O8", "mean": -2.09, "tensor": [[-1.91, 0.26, 0.03], [0.28, -2.02, 0.18], [-0.02, 0.14, -2.34]]}, {"site": "O9", "mean": -2.06, "tensor": [[-1.73, -0.15, 0.16], [-0.13, -2.12, -0.1], [0.11, -0.1, -2.33]]}]}, "ground_state": {"method": "r²SCAN", "program": "dft", "energy_above_hull_meV_per_atom": 0, "magnetic_order": "none"}, "notes_on_the_results": {"notes": ["The field's k-mesh was a little too coarse. So HSE06's response is corrected by two thirds of the change that r²SCAN shows from that mesh to a converged one, since HSE06's electronic permittivity changed by about that share in our tests. Uncorrected, the mean electronic permittivity is 3.41."]}, "run_times": {"this_property": ["HSE06 single point (30 atoms, 9 k-points): 28 s on 16 vCPUs (AMD EPYC).", "HSE06 DFPT permittivity and Born charges with their ground state (30 atoms, 9 k-points): 12 min on 32 vCPUs (AMD EPYC).", "r²SCAN DFPT permittivity and Born charges with their ground state (30 atoms, 9 k-points): 1.8 min on 16 vCPUs (AMD EPYC).", "r²SCAN DFPT permittivity and Born charges with their ground state (30 atoms, 24 k-points, further k-points of its own for the field's response): 39 s on 16 vCPUs (AMD EPYC).", "Together these used 7.3 vCPU-hours."]}}